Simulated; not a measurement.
{"material": "amorphous In₉₃Zn₇ oxide", "nominal_atomic_percent": {"In": 37.73, "O": 59.43, "Zn": 2.84}, "how_its_cells_were_made": "The learned potential PET-MAD-S 1.6 cooled 6 melts of about 101 atoms (starting temperature 3300 to 3500 K) at 75 to 220 K/ps, with its pressure corrected to DFT's, to 45% of their starting temperature, and then to 300 K in a few ps. VASP, in r²SCAN+rVV10 without spin, then relaxed each glass's atoms and volume at 0 K. Springs kept the hot anions from pairing. So fast a quench leaves more disorder than a real glass has, and the composition may really crystallise or unmix.", "cell": "Number 4 of 6. One cell's values scatter about the glass's.", "atoms_in_the_cell": {"In": 38, "O": 60, "Zn": 3}, "structure": {"method": "A learned potential's quench, last relaxed in r²SCAN+rVV10 by our DFT code.", "cubic_cell_side_angstrom": 10.987, "positions_angstrom": {"In": [[0.67, 7.75, 8.85], [3.86, 6.83, 8.37], [1.28, 3.07, 8.82], [2.96, 1.29, 4.37], [3.75, 4.04, 2.57], [9.94, 5.06, 7.53], [5.99, 6.65, 2.02], [2.72, 7.08, 3.05], [3.74, 1.23, 7.84], [0.65, 10.55, 6.27], [1.03, 4.34, 5.07], [1.0, 5.2, 0.29], [8.37, 0.28, 1.26], [2.87, 8.39, 0.25], [1.88, 7.4, 5.98], [9.49, 1.73, 4.39], [7.73, 6.62, 9.92], [0.41, 9.88, 3.01], [9.63, 4.67, 2.61], [0.56, 10.91, 10.05], [4.34, 9.58, 6.19], [4.14, 3.87, 6.25], [6.85, 4.2, 8.07], [9.37, 3.33, 10.27], [7.66, 9.2, 4.23], [6.02, 1.17, 4.09], [3.11, 1.32, 0.36], [5.55, 9.54, 9.7], [0.6, 2.01, 2.15], [8.96, 9.56, 9.06], [5.1, 6.69, 5.23], [6.7, 3.54, 1.26], [7.27, 4.13, 4.36], [9.57, 8.01, 0.99], [10.04, 7.28, 4.9], [6.73, 0.82, 6.99], [4.2, 4.1, 10.16], [5.2, 10.03, 1.82]], "O": [[10.4, 6.17, 1.39], [7.45, 7.59, 0.76], [1.05, 6.29, 4.39], [7.53, 2.03, 5.38], [4.36, 0.08, 3.42], [9.57, 10.04, 0.09], [1.05, 0.56, 4.13], [5.2, 5.26, 8.81], [6.07, 4.74, 5.96], [3.35, 5.83, 6.48], [1.13, 8.99, 10.41], [6.58, 10.67, 0.14], [2.76, 2.21, 2.29], [8.04, 0.38, 8.53], [8.61, 8.45, 5.91], [5.65, 3.03, 3.15], [2.27, 1.04, 9.31], [5.0, 2.31, 0.02], [10.6, 3.5, 1.02], [10.86, 4.67, 9.46], [10.62, 1.76, 9.4], [2.29, 3.49, 10.68], [10.0, 0.8, 6.13], [9.68, 7.58, 9.8], [9.53, 8.61, 3.09], [6.48, 7.57, 3.9], [4.54, 7.84, 10.04], [0.44, 3.66, 6.9], [9.92, 0.52, 2.67], [7.06, 10.68, 2.82], [3.26, 3.26, 8.04], [7.21, 8.48, 8.91], [1.61, 8.5, 2.07], [5.05, 4.9, 0.98], [4.68, 1.8, 5.84], [1.22, 0.44, 0.98], [3.91, 10.34, 0.17], [5.06, 10.62, 7.98], [7.93, 2.08, 0.27], [0.03, 6.79, 7.02], [7.6, 4.56, 10.36], [2.24, 5.36, 1.95], [5.37, 7.82, 6.95], [7.47, 5.18, 2.47], [6.27, 10.38, 5.48], [2.51, 8.36, 7.69], [2.14, 6.47, 9.91], [4.4, 8.08, 1.83], [0.54, 8.89, 5.04], [9.28, 5.28, 4.77], [2.71, 0.06, 6.31], [5.94, 2.28, 8.33], [8.75, 3.33, 8.03], [8.39, 2.88, 3.0], [8.02, 6.0, 7.85], [10.93, 3.22, 3.75], [2.85, 3.44, 4.66], [3.5, 8.19, 4.81], [10.86, 9.89, 8.18], [4.42, 5.78, 3.53]], "Zn": [[9.51, 1.56, 7.79], [7.32, 7.69, 7.08], [6.52, 1.4, 10.01]]}}, "density": {"method": "The volume that VASP's r²SCAN+rVV10 gave after the learned potential's quench.", "known_error": "It was 4% from the measured density (root mean square) in 45 oxide glasses and dense films.", "g_per_cm3": 6.91}, "thermal_conductivity": {"method": "Calculated by the harmonic theory of Allen and Feldman, in r²SCAN+rVV10 without spin, by our plane-wave PAW DFT code. That relaxed the cell's atoms again at its volume, to 0.003 eV/Å, and found its force constants by perturbation theory, at 500 eV and Γ. They were interpolated to 4×4×4 wavevectors, with the long-ranged forces of the Born charges. A mode's diffusivity sums its couplings to the others by the heat flux, and we gave that sum's delta function a Gaussian's standard deviation of 0.97 meV, which is four spacings of the lower half of the modes. The modes have Bose–Einstein statistics, and the structure is frozen at every temperature. Anharmonicity, the long free paths of sound waves, any electrons' heat and a film's interfaces are left out.", "known_error": "It usually reads low, and it failed its check on films. For about 55 bulk oxide glasses at room temperature, it gave a median 0.8 of the measured value, and 0.65 to 1.1 for eight in ten. About a quarter of those were measured as diffusivities, which we multiplied by our own heat capacities. For 19 oxide and nitride films the median was 0.8 too, but that range was 0.5 to 1.6, and it predicted the changes between one laboratory's films no better than assuming none. In–Zn and In–Ga–Zn oxides read 0.45 to 0.75, and no oxide of Hf or Zr could be checked. Other temperatures are nearly unchecked, and the cold values can be much lower still, as Si₃N₄'s was at 100 K.", "at_300_k_w_per_m_k": 0.814, "along_x_y_and_z_at_300_k_w_per_m_k": [0.841, 0.811, 0.79], "by_temperature_w_per_m_k": {"100 K": 0.458, "150 K": 0.603, "200 K": 0.702, "250 K": 0.769, "300 K": 0.814, "400 K": 0.868, "500 K": 0.896, "600 K": 0.912}}, "dielectric_response": {"method": "Perturbation theory in r²SCAN+rVV10 by our DFT code, on a shifted 2×2×2 mesh, with the ions' part from the harmonic modes at Γ. One soft mode can dominate that part in a cell.", "known_error": "These weren't themselves checked against measurements. In 356 oxide cells both constants were a median 2% above those of a method in VASP, whose static constant erred by about 25% against measured oxides. That one was 1.6 to 1.8 times too high for five of nine films with much La or Zr, and only 0.4 to 0.6 of the four highest measured constants, those of Nb₂O₅, SrTa₂O₆, LaLuO₃ and a bismuth borate.", "electronic_dielectric_constant": 4.59, "static_dielectric_constant": 16.9, "mean_born_charges_e": {"In": 3.27, "O": -2.18, "Zn": 2.16}}, "notes_on_the_results": {"remarks": ["3 of the 6 melts showed Bragg peaks at first, and ended amorphous only when cooled again, faster."]}, "run_times": ["r²SCAN+rVV10 relaxation, perturbation theory with a field and Allen–Feldman sums in our DFT code (101 atoms): 649 s on 16 vCPUs (Intel Xeon)."]}